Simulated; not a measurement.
{"formula": "OsAs2", "space_group": "Pnnm", "property": "relaxed structure and ground state", "method": {"name": "revPBE", "program": "dft", "in_general": "The crystal is relaxed with density functional theory in a plane-wave PAW code, using revPBE, a GGA functional, with spin. DFT starts from a learned potential's guess (PET-MAD or PET-OMat) where that lies near the starting structure, and from the starting structure too where the guess goes far. A few collinear magnetic orders are tried wherever a moment survives, and the relaxation keeps the starting symmetry unless such an order lowers it. All this is at 0 K, for perfectly ordered crystals, without zero-point energy, spin–orbit coupling, a Hubbard U or long-range dispersion forces."}, "structure": {"cell": {"a": 5.49, "b": 6.272, "c": 3.063}, "sites": [["Os", "2a", 0, 0, 0], ["As", "4g", 0.1712, 0.3653, 0]], "relaxed_in": "revPBE", "starting_structure": "a measured one from the Crystallography Open Database", "before_relaxation": {"space_group": "Pnnm", "cell": {"a": 5.412, "b": 6.19, "c": 3.013}, "sites": [["Os", "2a", 0, 0, 0], ["As", "4g", 0.1701, 0.3671, 0]]}}, "values": {"volume_Å3_per_atom": 17.58, "density_g_per_cm3": 10.71, "formation_energy_eV_per_atom": -0.149, "band_gap_eV": 0.57, "least_direct_gap_eV": 0.89, "magnetic_order": "none"}, "measured": ["Measured at an unlisted temperature: a = 5.412 Å, b = 6.190 Å and c = 3.013 Å (Acta Chemica Scandinavica A 31, 253, 1977; COD 9009917). The relaxed volume is 4.5% larger. In the measured cell, the relaxed fractional coordinates put every atom within 0.02 Å of its measured place."], "notes_on_the_results": {"notes": ["Relaxed OsAs₂: space group Pnnm, 6 atoms in the primitive cell, 17.58 Å³ per atom, 10.71 g/cm³", "Neighbours: Os has 6 As (2 at 2.48 and 4 at 2.51 Å) and 2 Os at 3.06 Å [OsAs₆ octahedron, angles 75 to 105°]. As has 3 Os (1 at 2.48 and 2 at 2.51 Å) and 1 As at 2.53 Å.", "Formation energy: −0.149 eV per atom, from hcp Os (space group P6_3/mmc) and grey As (space group R-3m).", "Magnetism: no moments survive from a start with parallel spins.", "Band gap (revPBE): 0.57 eV, indirect, from a point near k = (0, 0.37, 0.19) to a point near k = (0.5, 0.5, 0.28). The least direct gap is 0.89 eV, at a point near k = (0.01, 0.26, 0.23). Here k is in the reciprocal axes of the conventional cell."]}, "run_times": {"this_calculation": ["The learned potential PET-MAD, first guess at the structure, which DFT may not use (6 atoms): 12 s on 4 vCPUs (AMD EPYC).", "revPBE single point, 3 runs (6 atoms): from 5 s (90 k-points, spin-polarised) to 6 s (384 k-points) on 4 vCPUs (AMD EPYC), summing to 16 s.", "revPBE relaxation (6 atoms, 168 k-points, 8 steps): 6 s on 4 vCPUs (AMD EPYC).", "revPBE single point with band energies, 5 runs (6 atoms, 216 k-points): from 4 s (bands at 35 k-points) to 8 s (bands at 206 k-points) on 4 vCPUs (AMD EPYC), summing to 26 s.", "Together these used 4.0 vCPU-minutes."]}}